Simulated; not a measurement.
{"property": "capture of carriers at a defect's level", "host": "Hf₀.₅Zr₀.₅O₂ in hafnia's polar orthorhombic form, with Hf and Zr in alternate (001) planes", "formula": "HfZrO4", "space_group": "Pc", "defect": "Ga on a site of Hf next to La on a site of Hf", "symbol": "Ga_Hf–La_Hf", "level": "(0/-1)", "series": ["Capture at the levels of Ga_Hf–La_Hf in Hf₀.₅Zr₀.₅O₂ in hafnia's polar orthorhombic form, with Hf and Zr in alternate (001) planes", "Capture at the (0/-1) level of Ga_Hf in Hf₀.₅Zr₀.₅O₂ in hafnia's polar orthorhombic form, with Hf and Zr in alternate (001) planes, alone and with a neighbouring defect", "Capture at the (0/-1) level of La_Hf in Hf₀.₅Zr₀.₅O₂ in hafnia's polar orthorhombic form, with Hf and Zr in alternate (001) planes, alone and with a neighbouring defect"], "method": "Every value is calculated by DFT, and not measured, in our plane-wave PAW DFT code. Each is under its method's name: the screened hybrid HSE06; DD-r²SCAN, which is r²SCAN with a share of 1/ε∞ = 0.205 of unscreened exact exchange; the middle-range hybrid HISS; or plain r²SCAN, whose gap is too narrow. The cell has 144 sites, on r²SCAN's lattice, with one mean-value k-point and smooth cutoffs centred on 510 eV (HSE06 and HISS) and 540 eV (DD-r²SCAN and r²SCAN). Each charge's start came from a search of many sites, shapes and spins in r²SCAN and HSE06, on an earlier build. HSE06 relaxed those starts. To find two states that a downhill path joins, one charge's structure is then given the other charge and relaxed. Each method relaxed both states at those spins, and followed each along the line through the minima, with closed shells kept unpolarised. Lower electronic states were searched for at both minima's structures, and not at the other points. The points take a looser SCF tolerance than the default, which moved a test's energy by under 0.2 meV. Where the carrier leaves its orbital on the defect, the difference of the two curves is extended as a straight line. Levels have Kumagai and Oba's correction (Phys. Rev. B 89, 195205), and count from that method's own band edges. The ions beyond the cell are added, as a second vibration that a point charge displaces, to the relaxation energies, Huang–Rhys factors, light, barriers and cross-sections. Cross-sections follow Alkauskas, Yan and Van de Walle (Phys. Rev. B 90, 075202), on each method's anharmonic curves. All take HSE06's electron–phonon coupling with the bands within 26 meV of the edge, uncorrected for the cell's charge, and a point charge's Sommerfeld factor at HSE06's harmonic mean mass. That analysis is by our own code. There is no spin–orbit coupling, dispersion term, vibrational entropy or narrowing of the gap by vibrations.", "lab_check": {"result": "This kind missed most of the marks that were set before it was compared with measurements. Only its levels passed. The figures are HSE06's, mostly for Si, Ge and GaN, and no gate oxide or silicon nitride was checked.", "levels": "Passed in HSE06 and DD-r²SCAN, and missed in the other two. 55 of 57 were found, and missed by 0.13 eV on average (10% of the gap), and by up to 0.67. DD-r²SCAN's missed by 0.13, HISS's by 0.18 and r²SCAN's by 0.28. Differences within a host missed by 0.14 eV, which is 90% of their mean size, though those over 0.2 eV had the right sign in 93% of pairs. The only three in oxides (Ga₂O₃ and ZnO) were all about 0.4 eV too shallow (34 to 71% of their depth). HSE06's gaps of GaN and AlN are 8% too narrow, and the other hybrids' 5 to 16% too wide. Oxides' gaps may be further off.", "relaxation_energies": "Missed. 20 were too large by 0.17 eV on average (53% of the measured mean), as an offset and not a factor, and the other hybrids' were larger still. In GaN about 0.07 eV of that comes from how the measured ones are defined. Changes within a host were good to 28%, and those over 0.1 eV had the right sign in 96% of pairs. Ten phonon energies were 37% too low, largely as they leave out the ions beyond the cell.", "light": "Missed. All 16 energies were too low, by 0.45 eV on average (17%; DD-r²SCAN's missed by 12% and HISS's by 11%) and by up to 1.3 in ZnO, though changes over 0.2 eV within a host all had the right sign. Ten widths in GaN were within 11% on average, but their order was unreliable.", "cross_sections": "Missed badly. 30 of 44 got a value. The 16 that release under three times their relaxation energy were off by a median factor of 10, and by up to 10⁵. The other 14 were off by a median factor of about 6,000, and by up to 10¹⁰ or more, nearly all too low, as were all 7 at attractive centres.", "barriers": "Missed. The cross-sections' own had a value for only 11, which missed by 0.02 eV on average, or as much as their size. Of the 16 classical barriers on the curves, 8 were under 0.1 eV, and the rest were 0.12 to 2.3 eV. So a high barrier or a small cross-section here doesn't show that the real capture is slow."}, "known_error": "A random sample, of 69 levels of 25 defects, was repeated in HSE06 in a cell about twice as large, at one k-point. In gaps over 2 eV the levels moved by 0.3% of the gap on average, the relaxation energies by 1.5% of their mean and the barriers by 5% of theirs. In narrower gaps those were 1.3%, 7% and 27%, the last mostly in a few cases. Cross-sections typically moved under twofold, but at worst by over 10⁵ (in Ge). By the later, fuller set of those repeats, about one in nine distances between the minima, and one in seven Huang–Rhys factors, moved by 10% or more. Searching 26 crossings in all coordinates changed their barriers by about 20% of their mean, and lowered 5 by over 0.1 eV. In a small cell, VASP's HSE06 repeated 172 sums of the two relaxation energies to 0.3% of their mean in the wider gaps, and to 0.5% in the narrower. In one more it ended in another electronic state, and was 55% higher. A barrier that rests on an extended curve is rough. Searching 61 defects again, with three times the random moves, found a lower state at 7 of their 183 stable charges (4%).", "definitions": "Q is the mass-weighted distance along the straight line from the higher charge's minimum (x = 0) to the lower's (x = 1). A charge's relaxation energy is its energy at the other's structure above its own minimum. Its phonon energy is from the cell's curvature along Q about that minimum, and its Huang–Rhys factor counts the phonons in its relaxation. A barrier on the curves is the least classical energy at which the two states meet, with the carrier at its band's edge. Tunnelling or a crossing off the line can make a real activation energy far lower, and a repulsive centre's field adds to it. Marcus's is (released − λ)²/4λ, for the mean relaxation energy λ, where the two are within twofold. A capture is inverted if it releases more than the final charge's relaxation energy. Light's energies are vertical ones, between the level and that band's edge. They're given where they lie in the gap and both charges keep the carrier on the defect, and don't show that it glows. A width is at half height, for a Gaussian. It takes one vibration along the line for all those in the cell, and so is narrower than they would give wherever soft and stiff ones both take part. A cross-section is for direct capture by many phonons alone, into one final structure, and is the coefficient over √(3kT/m), with the density-of-states mass. It leaves out capture through excited or hydrogen-like states, other vibrations, Auger capture and light, so a real one can be far larger. The carrier is taken to be in its band, though many oxides trap holes by themselves. A host's atom between the sites, with an empty site beside it, has sometimes just swung aside by about 1 Å, with its bonds whole. A small v is a vacancy.", "notes_with_values_in_HSE06_unless_they_name_another_method": ["In this host HSE06 traps a hole with no defect, about 0.35 eV from its band's edge. So a defect binds one only by as much as its level is deeper than that.", "Some of these results are doubtful; see the notes after them."], "band_gap_eV": {"HSE06": 5.62, "DD-r²SCAN": 6.33, "HISS": 6.49, "r²SCAN": 4.47}, "level_above_valence_band_eV": {"HSE06": 1.9, "DD-r²SCAN": 2.11, "HISS": 2.54, "r²SCAN": 0.88}, "distance_between_the_minima_u½Å": {"HSE06": 3.53, "DD-r²SCAN": 3.47, "HISS": 3.4, "r²SCAN": 3.64}, "longest_move_of_an_atom_Å": {"HSE06": 0.49, "DD-r²SCAN": 0.46, "HISS": 0.48, "r²SCAN": 0.46}, "part_of_each_relaxation_energy_from_ions_beyond_the_cell_eV": 0.29, "states": [{"charge": 0, "net_spin_μB": 0, "structure_in_HSE06": "One O lies between the sites, with 1 O at 1.44 Å, 1 Ga at 1.96 Å, 1 Zr at 2.24 Å and 1 La at 2.90 Å. One La lies 0.30 Å from a 7-fold site of Hf, with 8 O at 2.30 to 2.90 Å. One Ga lies 0.58 Å from a 7-fold site of Hf, with 4 O at 1.84 to 1.96 Å. A 3-fold site of O is empty, 1.17 Å from the O, 1.77 Å from the La and 2.48 Å from the Ga.", "relaxation_energy_eV": {"HSE06": 2.55, "DD-r²SCAN": 2.59, "HISS": 3.18, "r²SCAN": 1.54}, "phonon_energy_meV": {"HSE06": 67, "DD-r²SCAN": 68, "HISS": 75, "r²SCAN": 61}, "Huang_Rhys_factor": {"HSE06": 37.0, "DD-r²SCAN": 37.0, "HISS": 42.0, "r²SCAN": 24.0}}, {"charge": -1, "net_spin_μB": 1, "structure_in_HSE06": "One La lies on a 7-fold site of Hf, with 8 O at 2.31 to 2.92 Å. One Ga lies 0.40 Å from a 7-fold site of Hf, with 4 O at 1.88 to 1.93 Å. Those two atoms are 3.50 Å apart.", "relaxation_is_a_rough_one_from_an_extended_curve_in": "HSE06, HISS and r²SCAN", "relaxation_energy_eV": {"HSE06": 4.12, "DD-r²SCAN": 4.02, "HISS": 4.52, "r²SCAN": 3.67}, "phonon_energy_meV": {"HSE06": 42, "DD-r²SCAN": 42, "HISS": 45, "r²SCAN": 36}, "Huang_Rhys_factor": {"HSE06": 96.0, "DD-r²SCAN": 92.0, "HISS": 98.0, "r²SCAN": 98.0}}], "electron_capture": {"reaction": "Ga_Hf–La_Hf(0) + e⁻ → Ga_Hf–La_Hf(-1)", "centre": "neutral", "energy_released_eV": {"HSE06": 3.72, "DD-r²SCAN": 4.22, "HISS": 3.96, "r²SCAN": 3.58}, "barrier_rests_on_an_extended_curve_in": "HSE06, DD-r²SCAN, HISS and r²SCAN", "barrier_on_the_curves_eV": {"HSE06": 0.01, "DD-r²SCAN": 0.0, "HISS": 0.02, "r²SCAN": "0.0 to 0.1, by where the extension begins"}, "Marcus's_barrier_eV": {"HSE06": 0.01, "DD-r²SCAN": 0.06, "HISS": 0.0}, "emitted_light_eV": {"DD-r²SCAN": 0.2}, "no_cross_section": "No usable electron–phonon coupling was obtained."}, "hole_capture": {"reaction": "Ga_Hf–La_Hf(-1) + h⁺ → Ga_Hf–La_Hf(0)", "centre": "attractive", "energy_released_eV": {"HSE06": 1.9, "DD-r²SCAN": 2.11, "HISS": 2.54, "r²SCAN": 0.88}, "barrier_on_the_curves_eV": {"DD-r²SCAN": 0.07, "HISS": 0.07}, "Marcus's_barrier_eV": {"HSE06": 0.15, "DD-r²SCAN": 0.11, "HISS": 0.11}, "absorbed_light_that_frees_the_carrier_eV": {"DD-r²SCAN": 6.13}, "no_cross_section": "No usable electron–phonon coupling was obtained."}, "agreement_between_methods": {"the_level_lies": {"in the gap's lower half": "HSE06, DD-r²SCAN, HISS and r²SCAN"}, "the_lower_barrier_on_the_curves_is": {"the electron's": "HSE06, DD-r²SCAN and HISS"}, "the_electron's_capture_is": {"not inverted": "HSE06, HISS and r²SCAN", "inverted": "DD-r²SCAN"}, "the_hole's_capture_is": {"not inverted": "HSE06, DD-r²SCAN, HISS and r²SCAN"}, "range_of_λ_among_the_hybrids_as_percent_of_its_mean": 16}, "atoms_in_HSE06": {"orbital_that_takes_the_carrier": "By Löwdin's projections at x = 0.4 and one k-point, which can make like atoms differ, it has 42% on O2 (mostly p) and 41% on O1 (mostly p), and 2% on the half of the atoms that is furthest from the defect.", "bonds_and_near_distances_that_change_most_Å_from_0_to_-1": ["O1–O2 1.437 → 2.088", "O1–La1 2.897 → 2.443", "Hf1–O1 2.919 → 3.074", "Zr2–O2 2.298 → 2.149", "O5–La1 2.814 → 2.925", "Zr1–O1 2.236 → 2.125"], "columns": "atom | place at x = 0, in Å from the defect's middle | move to x = 1, in Å | moments at x = 0 and 1, in μB | Bader charges likewise", "nearest_atoms": ["La1 | 1.20 -1.53 0.32 | 0.02 -0.02 -0.01 | 0.00 0.03 | 2.19 2.19", "Ga1 | -1.65 0.66 0.59 | 0.21 0.05 -0.03 | 0.00 0.00 | 2.02 2.02", "O1 | -0.05 0.95 -0.50 | 0.26 -0.41 0.07 | 0.00 0.41 | -0.74 -1.10", "O2 | -0.06 2.32 -0.94 | 0.02 0.20 -0.12 | 0.00 0.49 | -0.75 -1.05", "O3 | -2.10 -0.82 -0.40 | -0.03 0.05 0.03 | 0.00 0.00 | -1.37 -1.37", "O4 | -2.62 1.90 1.55 | 0.03 -0.04 -0.04 | 0.00 0.00 | -1.36 -1.36", "O5 | -0.62 -0.17 1.98 | -0.03 0.01 0.10 | 0.00 0.00 | -1.39 -1.38", "Zr1 | 1.11 1.02 -2.41 | -0.07 0.01 0.08 | 0.00 0.00 | 2.70 2.72", "O6 | -0.11 -2.87 1.65 | -0.01 0.00 0.01 | 0.00 0.00 | -1.37 -1.37", "O7 | 3.18 -0.64 -0.52 | 0.04 -0.02 0.02 | 0.00 0.00 | -1.37 -1.37", "O8 | 1.98 -0.66 2.34 | -0.01 -0.02 0.02 | 0.00 0.00 | -1.35 -1.35", "O9 | -2.87 1.98 -0.99 | -0.02 0.03 -0.04 | 0.00 0.00 | -1.36 -1.36", "O10 | -0.31 -2.84 -1.04 | -0.01 -0.01 0.00 | 0.00 0.00 | -1.38 -1.38", "O11 | 2.50 -3.17 -1.02 | 0.01 -0.02 -0.01 | 0.00 0.00 | -1.38 -1.39", "Hf1 | 1.44 3.30 0.38 | -0.03 -0.03 -0.05 | 0.00 0.00 | 2.78 2.78", "Zr2 | -1.67 3.31 -2.24 | 0.02 -0.01 0.00 | 0.00 0.02 | 2.74 2.74", "O12 | 0.49 4.93 -0.42 | 0.03 0.07 0.05 | 0.00 0.03 | -1.38 -1.37"]}, "curves_in_HSE06": {"columns": "x | Q in u½Å | the cell's energy in eV above its own minimum, of Ga_Hf–La_Hf(0) | of Ga_Hf–La_Hf(-1). Brackets mark a point that the curve leaves out, as one charge's electrons are changing their state there or before it, and a dash one that wasn't obtained.", "points": ["-0.49 | -1.72 | 2.656 | –", "-0.38 | -1.35 | 1.446 | –", "-0.27 | -0.95 | 0.635 | –", "-0.17 | -0.60 | 0.226 | (3.935)", "0.00 | 0.00 | 0.000 | (3.542)", "0.20 | 0.71 | 0.213 | 2.339", "0.40 | 1.41 | 0.703 | 1.204", "0.60 | 2.12 | 1.294 | 0.485", "0.80 | 2.83 | 1.848 | 0.110", "1.00 | 3.53 | 2.265 | 0.000", "1.22 | 4.31 | (2.566) | 0.115", "1.51 | 5.34 | (2.887) | 0.568", "1.83 | 6.45 | (3.446) | 1.367", "2.17 | 7.68 | – | 2.738"]}, "host_crystal": {"primitive_cell_Å": ["0.0000 5.0511 0.0000", "-0.0077 0.0000 5.0781", "5.2654 0.0000 -0.0080"], "supercell_matrix": [[-2, 1, -1], [1, -2, -1], [-1, -2, 1]], "nearest_image_Å": 12.5, "means_over_directions_in_r²SCAN": {"optical_permittivity": 4.88, "static_permittivity": 23.6, "mean_longitudinal_optical_phonon_meV": 83}, "masses_of_one_band_and_valley_in_HSE06": {"electron": {"density_of_states": 1.8, "harmonic_mean": 1.8}, "hole": {"density_of_states": 2.5, "harmonic_mean": 1.7}}}, "notes_on_the_results": {"notes_with_values_in_HSE06_unless_they_name_another_method": ["At the other charge's structure Ga_Hf–La_Hf(0) has a lower electronic state than the one whose values are given: by 0.40 eV in HSE06 (net spin 2 μB), 0.46 eV in DD-r²SCAN (net spin 0 μB), 0.53 eV in HISS (net spin 0 μB) and 0.32 eV in r²SCAN (net spin 2 μB).", "Ga_Hf–La_Hf(-1) is never the lowest charge (a negative U), by at least 0.32 eV: 0 and -2 are equal at 1.58 eV from the valence band's edge.", "In DD-r²SCAN the carrier changes its orbital on the defect between the minima. The curves keep to one orbital, so barriers beyond that change are less sure.", "In r²SCAN the relaxation energy of Ga_Hf–La_Hf(0) is from a calculated point that the curves leave out, where the carrier has partly spread. The extended curve passes above it, at 1.79 eV, since the spreading lowers that point and the extension can overshoot."]}, "run_times": ["HSE06 relaxation and search for lower electronic states in our DFT code, 3 runs (144 atoms): 31 to 51 s each on one H100.", "HSE06 in our DFT code: both charges' relaxations, the points of both curves, and the searches for lower electronic states (144 atoms): 298 s on one H100.", "HSE06 relaxation of the perfect supercell, and band edges in the primitive cell, in our DFT code (144 atoms): 24 s on one H200.", "HSE06 electron–phonon couplings with the band edges in our DFT code (144 atoms): 71 s on one H100.", "DD-r²SCAN in our DFT code: both charges' relaxations, the points of both curves, and the searches for lower electronic states (144 atoms): 313 s on one H100.", "DD-r²SCAN relaxation of the perfect supercell, and band edges in the primitive cell, in our DFT code (144 atoms): 24 s on one H200.", "HISS in our DFT code: both charges' relaxations, the points of both curves, and the searches for lower electronic states (144 atoms): 404 s on one H100.", "HISS relaxation of the perfect supercell, and band edges in the primitive cell, in our DFT code (144 atoms): 34 s on one H200.", "r²SCAN in our DFT code: both charges' relaxations, the points of both curves, and the searches for lower electronic states (144 atoms): 934 s on 32 vCPUs (Intel Xeon 6975P-C).", "r²SCAN relaxation of the perfect supercell, and band edges in the primitive cell, in our DFT code (144 atoms): 17 s on 32 vCPUs (AMD EPYC)."]}